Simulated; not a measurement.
{"formula": "LaCeBeN3", "space_group": "P2_1/m", "property": "electric field gradients and quadrupole couplings", "method": {"name": "r²SCAN", "program": "dft", "known_error": "In our tests on 74 crystals, 83 quadrupole couplings of various elements lay typically 10% from the measured ones, and within 25% four times in five, though small ones can be far off."}, "notes": ["The gradients are for atoms at rest. Vzz is the tensor's principal value of largest size. A coupling is the size of eQVzz/h, for the isotope's tabulated quadrupole moment Q (Stone, IAEA, INDC(NDS)-0833, 2021). A site's number counts its element's sites in the structure's order.", "Spin–orbit coupling is left out, which can move the gradients at and beside Ce. In our tests it moved some heavy elements' by next to nothing, and Bi's in Bi₂Se₃ by over half."], "caution": "Some of these results are doubtful; see the notes after them.", "values": {"sites": {"La": {"Vzz_1e21_V_per_m2": -10.5, "asymmetry": 0.21, "isotope": "139La", "quadrupole_coupling_size_MHz": 52.4, "highest_NQR_line_MHz": 11.2}, "Ce": {"Vzz_1e21_V_per_m2": -23.6, "asymmetry": 0.63}, "Be": {"Vzz_1e21_V_per_m2": -0.57, "asymmetry": 0.12, "isotope": "9Be", "quadrupole_coupling_size_MHz": 0.724, "highest_NQR_line_MHz": 0.363}, "N1": {"Vzz_1e21_V_per_m2": 2.46, "asymmetry": 0.99, "isotope": "14N", "quadrupole_coupling_size_MHz": 1.22, "highest_NQR_line_MHz": 1.21}, "N2": {"Vzz_1e21_V_per_m2": 0.94, "asymmetry": 0.44, "Vzz_axis": "at 77° to its shortest bond (to Be)", "isotope": "14N", "quadrupole_coupling_size_MHz": 0.463, "highest_NQR_line_MHz": 0.399}, "N3": {"Vzz_1e21_V_per_m2": 0.55, "asymmetry": 0.94, "Vzz_axis": "at 33° to its shortest bond (to Ce)", "isotope": "14N", "quadrupole_coupling_size_MHz": 0.27, "highest_NQR_line_MHz": 0.265}}}, "structure": {"cell": {"a": 6.984, "b": 3.428, "c": 7.403, "beta": 100.1}, "sites": [["La", "2e", 0.2145, 0.25, 0.1714], ["Ce", "2e", 0.1887, 0.25, 0.6537], ["Be", "2e", 0.6005, 0.25, 0.0715], ["N", "2e", 0.4921, 0.25, 0.8504], ["N", "2e", 0.8467, 0.25, 0.1254], ["N", "2e", 0.8509, 0.25, 0.5808]], "relaxed_in": "r²SCAN", "starting_structure": "a calculated one from the Alexandria database"}, "ground_state": {"method": "r²SCAN", "program": "dft", "energy_above_hull_meV_per_atom": 20, "magnetic_order": "none"}, "notes_on_the_results": {"notes": ["By Löwdin's projections, N1's p orbital along the axis of Vzz holds 1.34 electrons, and the two across it 1.42 each on average; N2's p orbital along the axis of Vzz holds 1.35 electrons, and the two across it 1.39 each on average; N3's p orbital along the axis of Vzz holds 1.34 electrons, and the two across it 1.35 each on average. These counts move charge from anions to cations, so they compare only between sites with like neighbours, and to about 0.03 electron. In our tests an imbalance of under 0.2 electron followed the gradient poorly.", "Where the asymmetry is near 1, Vzz's sign and axis say little.", "The remaining notes are on the crystal's structure and ground state.", "At its size, the gap in r²SCAN is typically 20 to 40% too narrow, by our tests, and can be under half the real one."]}, "run_times": {"this_property": ["r²SCAN single point with electric field gradients (12 atoms, 210 k-points): 46 s on 4 vCPUs (Intel Xeon).", "r²SCAN single point (12 atoms, 210 k-points): 63 s on 4 vCPUs (AMD EPYC).", "Together these used 7.3 vCPU-minutes."]}}